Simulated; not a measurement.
{"formula": "YRhF7", "space_group": "P2_1/c", "property": "electric field gradients and quadrupole couplings", "method": {"name": "r²SCAN", "program": "dft", "known_error": "In our tests on 74 crystals, none a known magnet or with a U, 83 quadrupole couplings lay typically 10% from the measured ones, but small ones can be far off, and in four salts with nearly degenerate d orbitals Fe's Mössbauer splittings were mostly 1.6 to 3 times too large."}, "notes": ["The gradients are for atoms at rest. Vzz is the tensor's principal value of largest size. A site's number counts its element's sites in the structure's order.", "The gradients are those of the magnetic state, whose order, uneven filling of the orbitals or slight distortion can give a site a gradient or an asymmetry that the structure's symmetry forbids. Where it makes a site's atoms differ, the largest is given.", "The remaining notes are on the crystal's structure and ground state.", "r²SCAN can choose the wrong magnetic order, or give one to a crystal that really has none."], "caution": "The crystal's structure or ground state is in some doubt; see the notes after the results.", "structure": {"cell": {"a": 8.779, "b": 5.41, "c": 11.886, "beta": 117.78}, "sites": [["Y", "4e", 0.1885, 0.2458, 0.2677], ["Rh", "4e", 0.2719, 0.7439, 0.0441], ["F", "4e", 0.0295, 0.7436, 0.9507], ["F", "4e", 0.0358, 0.5911, 0.7326], ["F", "4e", 0.2536, 0.5504, 0.1751], ["F", "4e", 0.2707, 0.0342, 0.1327], ["F", "4e", 0.2788, 0.053, 0.4601], ["F", "4e", 0.2949, 0.5562, 0.4168], ["F", "4e", 0.4846, 0.2244, 0.3597]], "relaxed_in": "r²SCAN", "starting_structure": "a guess, made by putting other elements into another crystal's structure, and relaxing or resizing it with learned potentials"}, "values": {"sites": {"Y": {"Vzz_1e21_V_per_m2": -6.01, "asymmetry": 0.48}, "Rh": {"Vzz_1e21_V_per_m2": -24.5, "asymmetry": 0.05}, "F1": {"Vzz_1e21_V_per_m2": 17.3, "asymmetry": 0.41, "Vzz_axis": "towards a neighbouring Rh"}, "F2": {"Vzz_1e21_V_per_m2": 5.16, "asymmetry": 0.53, "Vzz_axis": "at 18° to its shortest bond (to Y)"}, "F3": {"Vzz_1e21_V_per_m2": 18.2, "asymmetry": 0.0, "Vzz_axis": "towards a neighbouring Rh"}, "F4": {"Vzz_1e21_V_per_m2": 17.5, "asymmetry": 0.35, "Vzz_axis": "towards a neighbouring Rh"}, "F5": {"Vzz_1e21_V_per_m2": 17.1, "asymmetry": 0.3, "Vzz_axis": "towards a neighbouring Rh"}, "F6": {"Vzz_1e21_V_per_m2": 19.7, "asymmetry": 0.09, "Vzz_axis": "towards a neighbouring Rh"}, "F7": {"Vzz_1e21_V_per_m2": 17.6, "asymmetry": 0.41, "Vzz_axis": "towards a neighbouring Rh"}}}, "ground_state": {"method": "r²SCAN", "program": "dft", "energy_above_hull_meV_per_atom": 0, "magnetic_order": "antiferromagnetic"}, "notes_on_the_results": {"notes": ["By Löwdin's projections, F3's p orbital along the axis of Vzz holds 1.69 electrons, and the two across it 1.95 each on average; F6's p orbital along the axis of Vzz holds 1.67 electrons, and the two across it 1.95 each on average; F7's p orbital along the axis of Vzz holds 1.69 electrons, and the two across it 1.93 each on average. These counts move charge from anions to cations, so they compare only between sites with like neighbours, and to about 0.03 electron. In our tests such counts followed large changes of a gradient, but not always those of about 10%.", "The remaining notes are on the crystal's structure and ground state.", "Without a U, the gap in r²SCAN of a compound with moments on an open d shell can be several times too narrow.", "The ground state leaves out spin–orbit coupling, which is strong on Rh, and can change or remove the moments, and with them the order and any gap."]}, "run_times": {"this_property": ["r²SCAN single point with electric field gradients (36 atoms, 80 k-points, spin-polarised): 2.3 min on 16 vCPUs (AMD EPYC).", "r²SCAN single point (36 atoms, 80 k-points, spin-polarised): 2.8 min on 16 vCPUs (AMD EPYC).", "Together these used 81 vCPU-minutes."]}}